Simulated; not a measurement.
{"formula": "Sc3Zr3FeSb2", "space_group": "P-62m", "property": "plasma frequency and Fermi velocity", "method": {"name": "r²SCAN", "program": "The DFT code and BoltzTraP2 26.3.1", "known_error": "In our tests on 28 metals, its plasma frequencies missed the measured ones by 13% in the median and were mostly too high, most of all in the magnets Fe and FeSn, at 1.7 and 2.6 times the measured."}, "notes": ["BoltzTraP2 interpolated the bands from 108 irreducible k-points. The sums over the Fermi surface are at 300 K, without spin–orbit coupling. The plasma frequency is Drude's, unscreened. All electrons are taken to have one mean free path λ, which isn't calculated. Correlations that make electrons heavier are left out.", "These are the figures of the magnetic order that is given, and can change much with that order.", "The remaining notes are on the crystal's structure and ground state.", "r²SCAN puts the magnetic metals Cr, Fe and Co too low in energy beside many of their compounds, so one that has been made can seem unstable, most of all where that element is among its competing phases.", "r²SCAN can give a metal moments that are too large, or that the real one lacks, and can choose the wrong order."], "structure": {"cell": {"a": 7.676, "c": 3.788}, "sites": [["Sc", "3f", 0.2422, 0, 0], ["Zr", "3g", 0.6054, 0, 0.5], ["Fe", "1b", 0, 0, 0.5], ["Sb", "2c", "1/3", "2/3", 0]], "relaxed_in": "r²SCAN", "starting_structure": "a calculated one from the Open Quantum Materials Database"}, "values": {"plasma_frequency_eV": 1.88, "rms_fermi_velocity_1e5_m_per_s": 2.42, "resistivity_times_mean_free_path_1e-16_ohm_m2": 37.3, "lowest_plasma_frequency_eV": 1.32, "highest_plasma_frequency_eV": 2.67, "resistivity_times_mean_free_path_along_best_axis_1e-16_ohm_m2": 19.7, "resistivity_times_mean_free_path_along_worst_axis_1e-16_ohm_m2": 67.0, "spin_polarisation_of_current_percent": 38}, "ground_state": {"method": "r²SCAN", "program": "dft", "energy_above_hull_meV_per_atom": 73, "magnetic_order": "ferromagnetic"}, "notes_on_the_results": {"notes": ["The plasma frequency is 1.32 eV in the ab plane and 2.67 along c, with a root mean square of 1.88.", "The resistivity times λ is 67.0 × 10⁻¹⁶ Ω m² in the ab plane and 19.7 along c, with a harmonic mean of 37.3.", "The mean plasma frequency is 1.57 eV for the majority spin and 1.05 eV for the minority spin, which add in squares. In these sums the two spins have 0.26 and 0.24 states per eV and atom, with root-mean-square velocities of 2.79 and 1.95 × 10⁵ m/s. With one relaxation time, the current's spin polarisation is 38%, in favour of the majority spin."]}, "run_times": {"this_property": ["r²SCAN single point with band energies, 3 runs (9 atoms, 637 k-points, spin-polarised): from 21 s (bands at 49 k-points) to 43 s (bands at 320 k-points) on 16 vCPUs, summing to 1.8 min.", "BoltzTraP2, band interpolation and Boltzmann transport, 2 runs (9 atoms, 15 bands): 4 s (49 irreducible k-points) and 4 s (108 irreducible k-points) on 4 vCPUs (Intel Xeon).", "Together these used 29 vCPU-minutes."]}}